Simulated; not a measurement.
{"material": "amorphous SiO₂/largely crystalline HfO₂ with an oxide layer of 50% Ce and 50% Sr", "family": "dipole layers between amorphous silica and largely crystalline hafnia", "design": {"dopant": "Sr", "codopant": "Ce", "share": 50}, "added_cations_1e14_per_cm2": {"Ce": 3.63, "Sr": 3.63}, "method": "Learned potentials made this structure. NEP89 quenched the two films, and PET-MAD relaxed them, and then, with every mass set to 25 u, melted the middle of the stack at 5000 K, held it at 3200 K for 4.5 ps, cooled it to 1400 K in 9 ps and then to 100 K, and relaxed it. r²SCAN at 500 eV (PAW, Γ point, dipole correction) then relaxed it for up to 12 steps, towards 0.12 eV/Å. Atoms tagged 0 stayed where the potentials put them, and those tagged 2 moved as one body. The undoped stacks' and crystalline oxides' values were calculated beforehand in the DFT code, with the same PAW files. A threshold shift is the vacuum step of a blank, which is the same stack with a layer of HfO₂, less this stack's.", "check_against_measurements": "This method missed its check: for six elements, differences between mean shifts were 0.32 V off, where 0.25 was allowed and predicting no change gives 0.44. That supports a large change's direction, and not its size. The other quantities are unchecked. No measured shift was compared for Ce. Measured with Sr alone, in other stacks: the most negative of five caps of unknown dose (Kirsch et al., Applied Physics Letters, 2008), whose shifts were 0.25 to 0.6 V in size (Sivasubramani et al., VLSI Symposium 2007).", "limits": "There is no silicon channel, gate metal or fixed charge, and the layer was put at the interface by hand. The potentials have no explicit long-range electrostatics. PET-MAD's energies favour large dipoles more than r²SCAN's do, so it probably exaggerates differences between layers. The slab's free faces can set its gap. The melt's height is fixed by an assumed volume for each oxide, which the added thickness mostly repeats.", "note": "This is one small glass. Its step scatters from glass to glass by 0.6 to 1.2 V, depending on the layer, so only the mean of many is a prediction. A state's shares are as the DFT code divides it among the atoms, and another division would give other shares.", "zero_of_the_shifts": "The blank only adds HfO₂ to HfO₂, which should shift nothing, yet its vacuum step lies 0.26 ± 0.05 V from that of the stack with no layer, for an unknown cause. So the zero of these shifts is unsure by about that much, and those from the blank were mostly more negative than the measured ones.", "threshold_shift_of_all_cells_V": {"mean": -0.709, "standard_error": 0.071, "cells": 123, "mean_from_the_stack_with_no_layer": -0.44}, "r2SCAN": {"vacuum_step_hafnia_less_silica_eV": -0.607, "slab_gap_eV": 1.278, "highest_filled_state_shares": {"Si": 0.0, "O": 0.93, "Hf": 0.06, "Ce": 0.0, "Sr": 0.01}, "lowest_empty_state_shares": {"Si": 0.0, "O": 0.04, "Hf": 0.0, "Ce": 0.96, "Sr": 0.0}, "threshold_shift_V": -0.786, "largest_force_left_eV_per_angstrom": 0.07, "dopants": {"Ce": {"effective_coordination_number": 4.94, "oxygen_bond_angstrom": 2.212, "share_of_its_oxygens_on_Si": 0.35, "share_of_its_oxygens_on_Hf": 0.75}, "Sr": {"effective_coordination_number": 4.92, "oxygen_bond_angstrom": 2.526, "share_of_its_oxygens_on_Si": 0.2, "share_of_its_oxygens_on_Hf": 0.85}}, "Si_O_Si_bridges": 43, "oxygens_on_one_Si": 10, "O_O_bonds": 0}, "structure_from_the_learned_potentials": {"cell_angstrom": [10.5, 10.5, 29.0], "elements": "Si O O O O O O O O O Si Si O Si O O O O O Si O O Si Si Si O O Si O O O O O Si Si Si Si O O O Si O Si O O Si O Si O O O O O O O Si Si O O Si O Si Si O O Si O O O O O Si Hf Hf O Hf Hf O O O Hf O Hf O O O O O O O O O O O Hf Hf O O O O O O O O O O O Hf O O O Hf O Hf Hf O Hf O O Hf O Hf Hf O O Hf O O Hf O O Hf Hf O Hf O O O Hf O Hf O O Hf Ce Sr O O O Sr O O O O O O Ce Ce Ce Sr O Sr O O", "tags": "01001000000011111010000110011010001111010101011010101011001001100001111011121212221222222221112211222112122112121211121212221112211121211112122111111111111111111111", "positions_angstrom": [[1.001, 0.464, 6.235], [1.282, 9.699, 10.162], [0.733, 9.462, 5.609], [10.414, 1.648, 5.894], [1.466, 7.691, 14.126], [9.079, 9.995, 8.573], [3.467, 5.588, 7.448], [7.79, 6.24, 5.247], [2.524, 7.428, 5.622], [0.857, 7.606, 7.56], [3.625, 1.691, 6.699], [9.263, 5.832, 5.83], [9.315, 2.031, 12.285], [2.692, 9.682, 11.087], [6.347, 2.327, 12.333], [7.953, 4.219, 12.805], [10.132, 5.902, 12.425], [1.061, 4.887, 7.797], [1.972, 10.22, 14.891], [0.24, 6.236, 8.19], [2.949, 3.075, 7.186], [9.174, 3.035, 7.927], [0.988, 7.881, 5.958], [0.223, 5.331, 11.071], [2.518, 3.629, 11.141], [4.939, 6.402, 5.299], [7.831, 2.153, 5.869], [10.411, 2.356, 11.083], [0.187, 6.336, 9.805], [4.55, 7.909, 7.38], [4.983, 1.92, 10.041], [6.599, 3.22, 7.927], [0.977, 0.293, 7.841], [2.572, 4.368, 8.06], [7.899, 2.856, 11.988], [0.126, 10.438, 9.159], [2.98, 7.617, 13.408], [7.365, 9.247, 10.485], [10.41, 6.859, 5.238], [5.708, 4.446, 10.825], [3.802, 6.824, 6.414], [7.797, 2.611, 10.332], [9.294, 2.764, 6.303], [7.802, 4.956, 9.432], [5.089, 1.95, 6.031], [6.661, 5.687, 10.337], [2.865, 3.952, 9.59], [7.906, 3.385, 8.904], [1.498, 2.398, 11.365], [3.947, 0.714, 7.933], [4.388, 0.942, 14.167], [9.305, 6.053, 7.454], [10.2, 1.261, 9.96], [6.349, 5.993, 7.409], [1.735, 4.961, 11.617], [5.279, 2.936, 11.224], [7.565, 9.588, 8.903], [6.233, 4.165, 5.473], [3.849, 8.337, 14.583], [6.339, 5.727, 5.803], [6.504, 0.295, 8.677], [4.924, 0.532, 9.203], [2.809, 0.714, 13.883], [2.498, 0.951, 5.788], [7.126, 8.416, 7.884], [6.422, 2.822, 6.34], [9.533, 4.225, 5.578], [3.268, 6.038, 13.423], [5.726, 6.848, 9.635], [2.585, 0.223, 12.318], [4.081, 9.981, 10.188], [5.906, 7.376, 8.115], [1.775, 3.058, 19.676], [8.858, 2.939, 16.267], [6.676, 9.756, 14.256], [8.8, 7.072, 23.334], [4.07, 0.422, 18.461], [1.796, 8.326, 21.749], [3.668, 9.773, 20.049], [1.8, 0.351, 21.944], [3.549, 9.738, 22.233], [5.299, 8.326, 21.751], [8.274, 6.185, 13.389], [0.052, 5.922, 23.757], [3.549, 3.115, 23.704], [8.799, 5.599, 21.948], [0.049, 8.362, 23.706], [5.298, 3.075, 21.748], [7.045, 3.114, 23.704], [7.048, 8.364, 23.709], [3.55, 0.675, 23.758], [6.95, 3.225, 15.627], [1.266, 6.428, 16.572], [8.566, 8.241, 13.094], [3.549, 4.487, 22.233], [0.049, 9.736, 22.236], [8.754, 2.779, 18.323], [2.067, 2.144, 14.121], [0.05, 3.113, 23.702], [7.048, 0.674, 23.762], [1.8, 3.076, 21.748], [9.561, 6.668, 19.12], [0.106, 4.28, 20.123], [3.55, 5.924, 23.76], [7.036, 4.307, 20.021], [8.798, 8.326, 21.751], [5.301, 0.35, 21.944], [0.419, 0.03, 18.101], [2.338, 9.737, 17.736], [5.298, 5.601, 21.944], [0.227, 1.454, 16.644], [7.049, 9.737, 22.238], [7.207, 9.741, 20.143], [1.801, 7.071, 23.331], [5.099, 3.544, 19.464], [6.516, 6.598, 14.207], [1.839, 2.541, 16.074], [8.798, 0.35, 21.948], [2.946, 4.417, 15.54], [5.3, 1.822, 23.331], [5.944, 1.738, 18.843], [8.799, 1.822, 23.333], [5.299, 7.072, 23.334], [7.048, 5.925, 23.758], [9.502, 6.388, 14.998], [2.225, 8.479, 16.062], [3.36, 1.646, 16.906], [0.05, 0.674, 23.758], [1.8, 1.823, 23.331], [1.737, 3.862, 17.82], [0.083, 9.234, 19.83], [8.892, 4.722, 19.225], [7.048, 4.488, 22.233], [8.081, 7.976, 17.512], [0.05, 4.487, 22.232], [8.91, 4.98, 17.238], [4.864, 4.559, 17.78], [7.26, 6.512, 11.569], [8.705, 8.598, 19.407], [1.802, 5.601, 21.941], [9.674, 6.871, 16.941], [3.545, 8.365, 23.703], [8.798, 3.076, 21.749], [3.09, 5.283, 17.294], [6.087, 1.072, 15.529], [5.133, 4.552, 14.16], [10.099, 3.892, 10.599], [0.169, 8.795, 16.656], [0.048, 3.754, 15.279], [9.773, 9.972, 14.636], [3.403, 4.59, 20.066], [8.284, 1.086, 15.666], [3.86, 3.269, 11.982], [2.98, 8.258, 11.876], [5.378, 10.194, 17.06], [8.888, 10.432, 18.378], [7.879, 1.338, 19.653], [6.681, 8.707, 12.487], [1.083, 5.441, 14.379], [2.332, 7.9, 19.54], [0.732, 1.429, 19.432], [5.894, 7.98, 16.191], [3.57, 2.108, 19.547], [3.573, 7.274, 17.219]]}, "structure_after_r2SCAN": {"cell_angstrom": [10.5, 10.5, 29.0], "elements": "Si O O O O O O O O O Si Si O Si O O O O O Si O O Si Si Si O O Si O O O O O Si Si Si Si O O O Si O Si O O Si O Si O O O O O O O Si Si O O Si O Si Si O O Si O O O O O Si Hf Hf O Hf Hf O O O Hf O Hf O O O O O O O O O O O Hf Hf O O O O O O O O O O O Hf O O O Hf O Hf Hf O Hf O O Hf O Hf Hf O O Hf O O Hf O O Hf Hf O Hf O O O Hf O Hf O O Hf Ce Sr O O O Sr O O O O O O Ce Ce Ce Sr O Sr O O", "tags": "01001000000011111010000110011010001111010101011010101011001001100001111011121212221222222221112211222112122112121211121212221112211121211112122111111111111111111111", "positions_angstrom": [[1.001, 0.464, 6.235], [1.259, 9.632, 10.084], [0.733, 9.462, 5.609], [10.414, 1.648, 5.894], [1.498, 7.78, 13.916], [9.079, 9.995, 8.573], [3.467, 5.588, 7.448], [7.79, 6.24, 5.247], [2.524, 7.428, 5.622], [0.857, 7.606, 7.56], [3.625, 1.691, 6.699], [9.263, 5.832, 5.83], [9.357, 2.033, 12.252], [2.692, 9.657, 10.947], [6.389, 2.318, 12.326], [8.008, 4.234, 12.733], [10.092, 5.974, 12.318], [1.061, 4.887, 7.797], [1.946, 10.322, 14.688], [0.24, 6.236, 8.19], [2.949, 3.075, 7.186], [9.174, 3.035, 7.927], [0.988, 7.881, 5.958], [0.21, 5.322, 11.025], [2.54, 3.645, 11.128], [4.939, 6.402, 5.299], [7.831, 2.153, 5.869], [10.436, 2.354, 11.028], [0.212, 6.356, 9.791], [4.55, 7.909, 7.38], [4.976, 1.894, 10.074], [6.599, 3.22, 7.927], [0.977, 0.293, 7.841], [2.572, 4.368, 8.06], [7.93, 2.853, 11.958], [0.113, 10.415, 9.137], [3.019, 7.671, 13.236], [7.337, 9.245, 10.466], [10.41, 6.859, 5.238], [5.717, 4.41, 10.786], [3.802, 6.824, 6.414], [7.817, 2.589, 10.312], [9.294, 2.764, 6.303], [7.807, 4.954, 9.417], [5.089, 1.95, 6.031], [6.637, 5.663, 10.299], [2.904, 4.023, 9.594], [7.906, 3.385, 8.904], [1.531, 2.394, 11.215], [3.947, 0.714, 7.933], [4.362, 1.036, 13.922], [9.305, 6.053, 7.454], [10.187, 1.22, 9.957], [6.349, 5.993, 7.409], [1.693, 4.933, 11.639], [5.284, 2.924, 11.249], [7.565, 9.588, 8.903], [6.233, 4.165, 5.473], [3.886, 8.465, 14.349], [6.339, 5.727, 5.803], [6.504, 0.295, 8.677], [4.939, 0.537, 9.189], [2.782, 0.797, 13.674], [2.498, 0.951, 5.788], [7.126, 8.416, 7.884], [6.422, 2.822, 6.34], [9.533, 4.225, 5.578], [3.321, 6.104, 13.286], [5.688, 6.823, 9.616], [2.555, 0.215, 12.147], [4.107, 9.941, 10.108], [5.906, 7.376, 8.115], [1.615, 3.177, 19.322], [8.834, 3.072, 15.969], [6.65, 9.806, 14.136], [8.681, 7.302, 22.961], [3.988, 0.626, 18.17], [1.677, 8.556, 21.377], [3.546, 9.978, 19.727], [1.68, 0.581, 21.571], [3.43, 9.968, 21.86], [5.18, 8.556, 21.379], [8.242, 6.22, 13.296], [-0.067, 6.152, 23.384], [3.43, 3.345, 23.332], [8.68, 5.829, 21.575], [-0.07, 8.592, 23.333], [5.178, 3.306, 21.375], [6.926, 3.344, 23.331], [6.929, 8.594, 23.336], [3.431, 0.905, 23.385], [6.903, 3.33, 15.443], [1.226, 6.61, 16.464], [8.453, 8.272, 12.955], [3.43, 4.717, 21.86], [-0.07, 9.967, 21.863], [8.674, 2.941, 18.026], [2.032, 2.23, 13.853], [-0.069, 3.344, 23.33], [6.929, 0.905, 23.39], [1.68, 3.307, 21.375], [9.454, 6.837, 18.852], [0.004, 4.46, 19.771], [3.431, 6.154, 23.388], [6.889, 4.564, 19.642], [8.679, 8.556, 21.379], [5.182, 0.581, 21.571], [0.333, 0.158, 17.754], [2.266, 9.88, 17.462], [5.179, 5.831, 21.572], [0.12, 1.604, 16.341], [6.93, 9.967, 21.865], [7.089, 9.954, 19.772], [1.682, 7.301, 22.959], [5.017, 3.76, 19.048], [6.49, 6.666, 14.123], [1.745, 2.683, 15.787], [8.679, 0.58, 21.576], [2.77, 4.554, 15.38], [5.181, 2.052, 22.959], [5.851, 1.967, 18.502], [8.68, 2.052, 22.96], [5.179, 7.302, 22.961], [6.928, 6.155, 23.385], [9.55, 6.539, 14.792], [2.192, 8.605, 15.843], [3.242, 1.785, 16.632], [-0.069, 0.904, 23.386], [1.681, 2.054, 22.958], [1.514, 3.962, 17.492], [-0.028, 9.41, 19.483], [8.783, 4.899, 18.908], [6.928, 4.718, 21.86], [8.022, 8.136, 17.219], [-0.069, 4.718, 21.86], [8.865, 5.137, 16.935], [4.811, 4.646, 17.278], [7.229, 6.51, 11.508], [8.606, 8.768, 19.096], [1.683, 5.832, 21.569], [9.651, 7.037, 16.708], [3.426, 8.595, 23.33], [8.679, 3.306, 21.377], [2.966, 5.418, 17.224], [6.098, 1.152, 15.249], [5.063, 4.658, 14.348], [10.1, 3.888, 10.543], [0.106, 8.956, 16.352], [-0.032, 3.872, 14.938], [9.693, 10.051, 14.287], [3.252, 4.943, 19.426], [8.28, 1.25, 15.243], [3.869, 3.294, 11.985], [3.015, 8.233, 11.689], [5.325, 10.35, 16.85], [8.789, 10.6, 18.025], [7.797, 1.492, 19.297], [6.525, 8.665, 12.416], [1.091, 5.561, 14.184], [2.269, 8.044, 19.239], [0.587, 1.567, 19.103], [5.826, 8.094, 16.067], [3.478, 2.361, 19.245], [3.547, 7.384, 16.99]]}, "run_times": ["melt and quench of 2 cells with the learned potential PET-MAD, 64 runs (164 atoms): 2,319 to 6,924 s each on 4 vCPUs (AMD EPYC, Intel Xeon).", "r²SCAN relaxation, 128 runs (164 atoms): 512 to 8,379 s each on 16 vCPUs (AMD EPYC, Intel Xeon).", "HSE06 single point, 4 runs (164 atoms): 915 to 1,430 s each on 16 vCPUs (Intel Xeon)."]}